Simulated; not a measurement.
{"formula": "MnPd7", "space_group": "Cmmm", "property": "surface energy and work function", "of": {"face": "(0 1 0)", "terminations": ["2 Pd, with 2 Pd at 1.39 Å and 2 Pd at 2.78 Å beneath it as cut", "MnPd, with 2 Pd at 1.37 Å beneath it as cut"]}, "method": {"name": "r²SCAN on a slab", "program": "dft", "known_error": "In our r²SCAN tests on four faces of Fe and Ni, work functions were 0.25 to 1.0 eV too low, and Fe's mean surface energy matched measurement; other magnets' are untested."}, "notes": ["The slab was started in the crystal's magnetic order, and no other was tried at the face.", "The surface stress is rough: in our test on one face of a metal, it went from 0.8 to 1.9 N/m with the mesh and the thickness.", "The moments are sizes, for each element's outermost atoms, however deep those lie. Each is within a sphere whose radius is about 0.4 of its atom's shortest bond, so a change in that bond at the face changes the value by that alone.", "The cut breaks 32.4 Pd–Pd (2.75 to 2.81 Å) and 23.2 Mn–Pd (2.73 to 2.76 Å) bonds per nm², for the two new faces together.", "The slab's two sides differ, so its energy and stress are their means, and any pair of numbers is in the order of the terminations.", "The slab is bare and stoichiometric. A learned potential (PET-OMat) chose its cut and starting positions, from which r²SCAN relaxed it, with its middle held. A reconstruction may have been missed, and no other thickness was tried.", "The remaining notes are on the crystal's structure and ground state.", "r²SCAN can give a metal moments that are too large, or that the real one lacks, and can choose the wrong order."], "values": {"mean_surface_energy_J_per_m2": 1.82, "work_function_eV": [4.74, 4.29], "mean_tensile_surface_stress_averaged_over_directions_N_per_m": 1.4, "outer_atoms_move_out_from_slab_middle_A": [{"Pd": -0.1}, {"Pd": -0.05, "Mn": -0.13}], "moment_within_spheres_of_topmost_atoms_μB": [{"Pd": 0.39, "Mn": 4.2}, {"Pd": 0.21, "Mn": 4.26}], "their_moment_within_spheres_in_the_crystal_μB": [{"Pd": 0.35, "Mn": 4.2}, {"Pd": 0.37, "Mn": 4.2}]}, "structure": {"cell": {"a": 5.518, "b": 11.062, "c": 3.913}, "sites": [["Mn", "2a", 0, 0, 0], ["Pd", "2b", 0.5, 0, 0], ["Pd", "4i", 0, 0.2464, 0], ["Pd", "8q", 0.2491, 0.1241, 0.5]], "relaxed_in": "r²SCAN", "starting_structure": "a guess, made by putting other elements into another crystal's structure, and relaxing or resizing it with learned potentials", "slab": {"atoms": 16, "thickness_A": 11.1, "surface_cell": {"a": 3.91, "b": 5.52, "gamma": 90.0}}}, "ground_state": {"method": "r²SCAN", "program": "dft", "energy_above_hull_meV_per_atom": 3, "magnetic_order": "ferromagnetic"}, "notes_on_the_results": {"notes": ["Another cut of this face gives 1.77 J/m², as the mean of its two sides."]}, "run_times": {"this_property": ["The learned potential PET-OMat, first guess at the structure, which DFT may not use (8 atoms): 7 s on 4 vCPUs (Intel Xeon).", "The learned potential PET-OMat, screening and relaxations of candidate slabs, 3 runs (at most 96 atoms): from 42 s (1 face) to 2.6 min (13 faces) on 16 vCPUs, summing to 4.1 min.", "r²SCAN relaxation in a fixed cell, 5 runs (spin-polarised, cell with vacuum, 4 steps): from 60 s (16 atoms, 70 k-points) to 4.1 min (48 atoms, 30 k-points) on 16 vCPUs (Intel Xeon), summing to 13 min.", "r²SCAN single point, 9 runs (spin-polarised): from 20 s (8 atoms, 1,764 k-points) to 5.4 min (40 atoms, 60 k-points, cell with vacuum) on 16 vCPUs, summing to 17 min.", "Together these used 9.0 vCPU-hours.", "These runs were for 5 cuts of its faces together."]}}